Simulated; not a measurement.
{"formula": "V6AuGa", "space_group": "C2/m", "property": "plasma frequency and Fermi velocity", "method": {"name": "r²SCAN", "program": "The DFT code and BoltzTraP2 26.3.1", "known_error": "In our tests on 28 metals, its plasma frequencies missed the measured ones by 13% in the median and were mostly too high, most of all in the magnets Fe and FeSn, at 1.7 and 2.6 times the measured."}, "notes": ["BoltzTraP2 interpolated the bands from 1386 irreducible k-points. The sums over the Fermi surface are at 300 K, without spin–orbit coupling. The plasma frequency is Drude's, unscreened. All electrons are taken to have one mean free path λ, which isn't calculated. Correlations that make electrons heavier are left out.", "These are the figures of the magnetic order that is given, and can change much with that order.", "The remaining notes are on the crystal's structure and ground state.", "r²SCAN can give a metal moments that are too large, or that the real one lacks, and can choose the wrong order."], "caution": "The crystal's structure or ground state is in some doubt; see the notes after the results.", "structure": {"cell": {"a": 5.307, "b": 8.751, "c": 5.078, "beta": 107.97}, "sites": [["V", "2a", 0, 0, 0], ["V", "2c", 0, 0, 0.5], ["V", "8j", 0.2484, 0.2506, 0.7428], ["Au", "2b", 0, 0.5, 0], ["Ga", "2d", 0, 0.5, 0.5]], "relaxed_in": "r²SCAN", "starting_structure": "a calculated one from the Alexandria database"}, "values": {"plasma_frequency_eV": 2.87, "rms_fermi_velocity_1e5_m_per_s": 2.42, "resistivity_times_mean_free_path_1e-16_ohm_m2": 15.8, "lowest_plasma_frequency_eV": 2.41, "highest_plasma_frequency_eV": 3.36, "resistivity_times_mean_free_path_along_best_axis_1e-16_ohm_m2": 11.8, "resistivity_times_mean_free_path_along_worst_axis_1e-16_ohm_m2": 22.5, "spin_polarisation_of_current_percent": 5}, "ground_state": {"method": "r²SCAN", "program": "dft", "energy_above_hull_meV_per_atom": 102, "magnetic_order": "ferrimagnetic", "kind_of_order_is_decided_in_this_method": false}, "notes_on_the_results": {"notes": ["The plasma frequency is 3.36 eV along c, 2.77 normal to the bc plane and 2.41 along b, with a root mean square of 2.87.", "The resistivity times λ is 11.8 × 10⁻¹⁶ Ω m² along c, 16.6 normal to the bc plane and 22.5 along b, with a harmonic mean of 15.8.", "The mean plasma frequency is 2.08 eV for the majority spin and 1.98 eV for the minority spin, which add in squares. In these sums the two spins have 0.45 and 0.30 states per eV and atom, with root-mean-square velocities of 2.27 and 2.63 × 10⁵ m/s. With one relaxation time, the current's spin polarisation is 5%, in favour of the majority spin.", "The remaining notes are on the crystal's structure and ground state.", "Another structure of this formula, one from OQMD in space group Pm-3, lies 86 meV per atom below the crystal.", "The magnetic order is undecided, since the lowest states are too close to rank with confidence.", "In its magnetic order, a distortion shifts atoms by up to 0.02 Å, which is averaged out in the structure that is given."]}, "run_times": {"this_property": ["r²SCAN single point with band energies, 6 runs (8 atoms, 768 k-points, spin-polarised): from 24 s (bands at 193 k-points) to 2.9 min (bands at 693 k-points) on 16 vCPUs, summing to 8.6 min.", "BoltzTraP2, band interpolation and Boltzmann transport, 3 runs (8 atoms, 12 bands): from 5 s (193 irreducible k-points) to 11 s (1,386 irreducible k-points) on 4 vCPUs (AMD EPYC), summing to 21 s.", "Together these used 2.3 vCPU-hours."]}}